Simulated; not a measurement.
{"formula": "SbF4", "space_group": "P2_1/c", "property": "Bader charges", "method": {"name": "r²SCAN+rVV10, with Bader's analysis of the density", "program": "our DFT code", "known_error": "In our tests on over 100 crystals, our DFT code's and VASP's mean charges of an element differed by 0.01 e in the median, and by about 0.3 e at most, in perchlorates, where our DFT code's match a calculation with all the electrons."}, "notes": ["Sites are numbered by element in the order of the structure's list, and are given only where an element's atoms differ by 0.05 e or more.", "A Bader charge is not an oxidation state: in a salt it's usually smaller, and in an alloy it also counts how the atoms share the space.", "Our own script averages the atoms' charges, and gives any maximum of the density on a bond between two like atoms of a non-metal or metalloid to those atoms.", "The values leave out spin–orbit coupling.", "The remaining notes are on the crystal's structure and ground state.", "The gap of a halide in r²SCAN+rVV10 is typically 25 to 35% too narrow, by our tests."], "values": {"mean_charges_e": {"Sb": 2.87, "F": -0.72}, "charges_of_unlike_sites_e": {"Sb1": 2.35, "Sb2": 3.41, "Sb3": 3.4, "Sb4": 2.32, "F1": -0.72, "F2": -0.71, "F3": -0.68, "F4": -0.73, "F5": -0.75, "F6": -0.74, "F7": -0.75, "F8": -0.71, "F9": -0.72, "F10": -0.7, "F11": -0.72, "F12": -0.73, "F13": -0.72, "F14": -0.69, "F15": -0.7, "F16": -0.7}, "mean_basin_volumes_Å3": {"Sb": 12.3, "F": 15.0}}, "structure": {"cell": {"a": 9.214, "b": 11.864, "c": 11.575, "beta": 107.39}, "sites": [["Sb", "4e", 0.1013, 0.1522, 0.3493], ["Sb", "4e", 0.2558, 0.0737, 0.0575], ["Sb", "4e", 0.2773, 0.6628, 0.9589], ["Sb", "4e", 0.304, 0.0956, 0.7087], ["F", "4e", 0.1075, 0.1744, 0.9558], ["F", "4e", 0.1297, 0.6922, 0.0376], ["F", "4e", 0.142, 0.5515, 0.4878], ["F", "4e", 0.1437, 0.0789, 0.174], ["F", "4e", 0.1477, 0.2015, 0.742], ["F", "4e", 0.1469, 0.5391, 0.8735], ["F", "4e", 0.1526, 0.1101, 0.5417], ["F", "4e", 0.1748, 0.7546, 0.8272], ["F", "4e", 0.173, 0.5219, 0.2307], ["F", "4e", 0.3167, 0.158, 0.3991], ["F", "4e", 0.3585, 0.0757, 0.9376], ["F", "4e", 0.3654, 0.5564, 0.0863], ["F", "4e", 0.3599, 0.2058, 0.1292], ["F", "4e", 0.4006, 0.7208, 0.5431], ["F", "4e", 0.4095, 0.5108, 0.6644], ["F", "4e", 0.4192, 0.6188, 0.8807]], "relaxed_in": "r²SCAN+rVV10", "starting_structure": "a measured one from the Crystallography Open Database"}, "ground_state": {"method": "r²SCAN+rVV10", "program": "our DFT code", "energy_above_hull_meV_per_atom": 0, "magnetic_order": "none"}, "notes_on_the_results": {"notes": ["The basins leave out 4% of the cell, where the density is under 0.001 electrons per bohr³."]}, "run_times": {"this_property": ["Our DFT code, r²SCAN+rVV10 single point with Bader charges (80 atoms, 36 k-points): 78 s on 16 vCPUs (AMD EPYC)."]}}